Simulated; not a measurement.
{"formula": "K2Pt(CN)4I2", "space_group": "P2_1/c", "property": "orbital make-up of the electronic states", "method": {"name": "r²SCAN, with Löwdin's projections of the states", "program": "our DFT code", "known_error": "In our tests on 61 crystals, our DFT code and VASP agreed within 0.05 eV on a centre and 1 point on a share nine times in ten, but another choice of orbitals often changes a share by 10 to 60% of itself, and typically moves a centre by 0.1 eV, or by 0.3 for an early metal's d and 0.7 for a metal's p."}, "notes": ["Our DFT code projects the states on free atoms' orbitals, made orthogonal by Löwdin's method, and our own script averages over energy, so counts and shares are approximate.", "A shell's centre is the mean energy of the middle 80% of its filled states, over all its element's atoms, and its marks are the means around their 10% and 90% points. Its count includes its share of the bonds, so a formally empty shell has one too.", "What a shell has below the lowest energy that is counted, as in the 2s bands of N, O and F, is left out, so its count can be short.", "Energies are from the valence-band top, and states are counted down to −12 eV, or −17 for K 3p. A shell may have gaps between its marks, so its centre is a mean and needn't be a level. Weight in a distant band can pull a mark far out, and the centre too.", "The shares of the highest filled and the lowest empty state are means over any states that are degenerate with them. Those within 0.3 eV can differ, since a flatter band nearby can outweigh that state.", "The rest of the states lies in shells that aren't named, such as most elements' outer s, or in no orbital, as between the atoms. Most metals' empty p shells aren't projected on, so their neighbours' counts and shares take in part of that weight.", "These states are calculated without spin–orbit coupling, which would split I 5p and Pt 5d.", "The remaining notes are on the crystal's structure and ground state.", "In our tests on compounds of Rh, Ir, Pd, Pt or Au with oxygen or a halogen, the gap in r²SCAN was typically 30 to 50% narrower than HSE06's, which may itself be too wide."], "structure": {"cell": {"a": 7.28, "b": 9.238, "c": 8.955, "beta": 107.71}, "sites": [["K", "4e", 0.47, 0.2118, 0.617], ["Pt", "2a", 0, 0, 0], ["C", "4e", 0.1996, 0.0419, 0.2049], ["C", "4e", 0.2012, 0.0403, 0.8943], ["N", "4e", 0.3218, 0.0668, 0.3197], ["N", "4e", 0.3225, 0.0674, 0.8398], ["I", "4e", 0.1042, 0.7176, 0.0304]], "relaxed_in": "r²SCAN", "starting_structure": "a measured one from the Crystallography Open Database"}, "values": {"filled_shells": {"K 3p": {"electrons_per_atom": 6.0, "centre_eV": -12.13, "lower_mark_eV": -12.2, "upper_mark_eV": -12.0}, "Pt 5d": {"electrons_per_atom": 8.3, "centre_eV": -4.77, "lower_mark_eV": -8.6, "upper_mark_eV": -2.0}, "C 2p": {"electrons_per_atom": 2.6, "centre_eV": -3.96, "lower_mark_eV": -7.8, "upper_mark_eV": -2.2}, "N 2p": {"electrons_per_atom": 3.6, "centre_eV": -3.0, "lower_mark_eV": -4.6, "upper_mark_eV": -2.0}, "I 5p": {"electrons_per_atom": 5.2, "centre_eV": -1.02, "lower_mark_eV": -3.8, "upper_mark_eV": -0.3}}, "shares_within_0.3_eV_of_the_valence_band_top_percent": {"I 5p": 93, "Pt 5d": 4, "N 2p": 1, "C 2p": 1, "the rest": 1}, "shares_within_0.3_eV_of_the_conduction_band_bottom_percent": {"I 5p": 58, "Pt 5d": 26, "C 2p": 4, "N 2p": 1, "the rest": 12}, "shares_of_the_highest_filled_state_percent": {"I 5p": 93, "Pt 5d": 6}, "shares_of_the_lowest_empty_state_percent": {"I 5p": 56, "Pt 5d": 26, "C 2p": 3, "the rest": 15}}, "ground_state": {"method": "r²SCAN", "program": "our DFT code", "energy_above_hull_meV_per_atom": 295, "magnetic_order": "none"}, "notes_on_the_results": {"notes": ["The highest energy at which K 3p holds most of the states is −12.05 eV, and the next band begins 0.10 eV above that."]}, "run_times": {"this_property": ["Our DFT code, r²SCAN single point with density of states (26 atoms, 36 k-points, 336-point k-mesh for the density of states): 65 s on 16 vCPUs (AMD EPYC)."]}}